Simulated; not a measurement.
{"formula": "La4RuCu", "space_group": "C2/c", "property": "plasma frequency and Fermi velocity", "method": {"name": "r²SCAN", "program": "The DFT code and BoltzTraP2 26.3.1", "known_error": "In our tests on 28 metals, its plasma frequencies missed the measured ones by 13% in the median and were mostly too high, most of all in the magnets Fe and FeSn, at 1.7 and 2.6 times the measured."}, "notes": ["BoltzTraP2 interpolated the bands from 10724 irreducible k-points. The sums over the Fermi surface are at 300 K, without spin–orbit coupling. The plasma frequency is Drude's, unscreened. All electrons are taken to have one mean free path λ, which isn't calculated. Correlations that make electrons heavier are left out."], "structure": {"cell": {"a": 8.969, "b": 13.796, "c": 6.398, "beta": 120.7}, "sites": [["La", "8f", 0.1205, 0.1859, 0.0841], ["La", "8f", 0.2148, 0.4328, 0.311], ["Ru", "4e", 0, 0.0085, 0.25], ["Cu", "4e", 0, 0.6241, 0.25]], "relaxed_in": "r²SCAN", "starting_structure": "a calculated one from the Alexandria database"}, "values": {"plasma_frequency_eV": 2.33, "rms_fermi_velocity_1e5_m_per_s": 2.33, "resistivity_times_mean_free_path_1e-16_ohm_m2": 22.9, "lowest_plasma_frequency_eV": 2.15, "highest_plasma_frequency_eV": 2.58, "resistivity_times_mean_free_path_along_best_axis_1e-16_ohm_m2": 18.8, "resistivity_times_mean_free_path_along_worst_axis_1e-16_ohm_m2": 25.9}, "ground_state": {"method": "r²SCAN", "program": "dft", "energy_above_hull_meV_per_atom": 72, "magnetic_order": "none"}, "notes_on_the_results": {"notes": ["The plasma frequency is 2.58 eV at 6° from c, 2.25 along b and 2.15 at 6° from the normal to the bc plane, with a root mean square of 2.33. On their own k-mesh, these sums have 1.08 states per eV and atom at the Fermi level.", "The resistivity times λ is 18.8 × 10⁻¹⁶ Ω m² at 6° from c, 25.4 along b and 25.9 at 6° from the normal to the bc plane, with a harmonic mean of 22.9."]}, "run_times": {"this_property": ["r²SCAN single point with band energies, 24 runs (12 atoms, 150 k-points): from 21 s (bands at 77 k-points) to 1.7 min (bands at 675 k-points) on 16 vCPUs, summing to 22 min.", "BoltzTraP2, band interpolation and Boltzmann transport, 4 runs (12 atoms, 10 bands): from 4 s (77 irreducible k-points) to 8 s (1,349 irreducible k-points) on 4 vCPUs (AMD EPYC), summing to 20 s.", "BoltzTraP2, band interpolation and Boltzmann transport, 2 runs (12 atoms, 10 bands): 41 s (3,772 irreducible k-points) and 4.9 min (10,724 irreducible k-points) on 32 vCPUs (AMD EPYC).", "Together these used 8.8 vCPU-hours."]}}